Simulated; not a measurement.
{"formula": "Li2ZnGeBr6", "space_group": "P1", "property": "refractive index and optical absorption", "method": {"name": "r²SCAN+rVV10 by independent particles, moved to HSE06's gap, without excitons, local fields, phonons or spin–orbit coupling", "program": "dft", "known_error": "In our tests on 54 crystals with direct gaps over 1.2 eV, it missed the refractive index measured below the gap by 3% on average, while Abbe numbers were about a quarter too high, and absorption near the edge was often only half the measured."}, "notes": ["The onsets share the error of HSE06's gap. In our tests on 31 oxides and halides of Zn, Cd, Ga, In, Ge, Sn or Sb, HSE06's gap was nearly always narrower than the measured one, by 0.55 eV on average.", "Coordinates of k are in the reciprocal axes of the conventional cell.", "The remaining notes are on the crystal's structure and ground state.", "The gap of a halide in r²SCAN+rVV10 is typically 25 to 35% too narrow, by our tests."], "caution": "Some of these results are doubtful; see the notes after them.", "structure": {"cell": {"a": 6.954, "b": 6.916, "c": 6.849, "alpha": 99.72, "beta": 101.48, "gamma": 119.59}, "sites": [["Li", "1a", 0, 0, 0], ["Li", "1a", 0.4596, 0.8193, 0.3277], ["Zn", "1a", 0.2639, 0.2646, 0.6793], ["Ge", "1a", 0.8189, 0.4588, 0.3108], ["Br", "1a", 0.043, 0.6797, 0.0783], ["Br", "1a", 0.2423, 0.5713, 0.5758], ["Br", "1a", 0.3835, 0.392, 0.0687], ["Br", "1a", 0.5441, 0.2075, 0.5815], ["Br", "1a", 0.6949, 0.0495, 0.0968], ["Br", "1a", 0.8858, 0.9107, 0.5987]], "relaxed_in": "r²SCAN+rVV10", "starting_structure": "a calculated one from the Alexandria database"}, "values": {"refractive_index_at_long_wavelengths": 2.0, "electronic_permittivity": 3.99, "refractive_index_at_589_nm": 2.07, "refractive_index_at_589_nm_by_polarisation": {"at 45° from c": 2.04, "at 34° from b": 2.08, "nearly perpendicular to the bc plane": 2.1}, "birefringence_at_long_wavelengths": 0.047, "birefringence_at_589_nm": 0.058, "abbe_number": 19, "onset_of_direct_absorption_at_1_per_μm_eV": 4.19, "onset_above_band_gap_eV": 0.21, "onset_of_direct_absorption_at_10_per_μm_eV": 4.26, "direct_absorption_at_589_nm_per_μm": 0, "efficiency_of_an_ideal_solar_cell_0.5_μm_thick_by_direct_absorption_percent": 0.0}, "ground_state": {"method": "r²SCAN+rVV10", "program": "dft", "energy_above_hull_meV_per_atom": 27, "magnetic_order": "none"}, "notes_on_the_results": {"notes": ["Every transition is moved up by 0.57 eV, which makes the least direct gap 4.19 eV, as in HSE06. The band gap in HSE06 is 3.97 eV, and without phonons nothing is absorbed between the two.", "The transition across r²SCAN+rVV10's least direct gap, at the zone-boundary point k = (0, 0, 0.5), is allowed: its Kane energy 2|p|²/m is 1.43 eV, as a mean over polarisations.", "The polarisations' onsets lie close together: their spread, from where one reaches 1 per μm to where all do, is 0.06 eV.", "Up to 11 eV, the mean ε₂, smoothed by 0.1 eV, has peaks of 4.6 at 5.1 eV and 5.2 at 6.0 eV.", "Spin–orbit coupling, which is left out, narrows the band gap by 0.05 eV, and may move the onsets by as much."]}, "run_times": {"this_property": ["HSE06 single point with band energies (10 atoms, 3×3×3 k-mesh, bands at 9 k-points): 25 s on 16 vCPUs (Intel Xeon).", "r²SCAN+rVV10 single point with independent-particle optics (10 atoms, 4×4×4 k-mesh, 86 bands, k·p interpolation between the k-points): 38 s on 4 vCPUs (AMD EPYC).", "r²SCAN+rVV10 single point with independent-particle optics (10 atoms, 4×4×4 k-mesh, 1 k-point for the optics, 25 empty bands): 30 s on 4 vCPUs (AMD EPYC).", "Together these used 11 vCPU-minutes."]}}